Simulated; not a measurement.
{"formula": "V9O22", "space_group": "P1", "property": "Bader charges", "method": {"name": "r²SCAN+U (U = 1 eV on V), with Bader's analysis of the density", "program": "our DFT code", "known_error": "In our tests on over 100 crystals, our DFT code's and VASP's mean charges of an element differed by 0.01 e in the median, and by about 0.3 e at most, in perchlorates, where our DFT code's match a calculation with all the electrons."}, "notes": ["Sites are numbered by element in the order of the structure's list, and are given only where an element's atoms differ by 0.05 e or more.", "A Bader charge is not an oxidation state: in a salt it's usually smaller, and in an alloy it also counts how the atoms share the space.", "Our own script averages the atoms' charges, and gives any maximum of the density on a bond between two like atoms of a non-metal or metalloid to those atoms.", "The remaining notes are on the crystal's structure and ground state.", "r²SCAN+U can choose the wrong magnetic order, or give one to a crystal that really has none.", "A U can give moments to a compound with one d electron that really has none, as it does the metal SrVO₃, and VO₂, whose ions really pair."], "caution": "The crystal's structure or ground state is in some doubt; see the notes after the results.", "structure": {"cell": {"a": 5.522, "b": 9.531, "c": 13.85, "alpha": 90.02, "beta": 90.3, "gamma": 90.37}, "sites": [["V", "1a", 0, 0, 0], ["V", "1a", 0.0123, 0.316, 0.8508], ["V", "1a", 0.0066, 0.327, 0.3467], ["V", "1a", 0.0239, 0.6643, 0.5022], ["V", "1a", 0.0553, 0.8525, 0.7197], ["V", "1a", 0.2575, 0.543, 0.7116], ["V", "1a", 0.4554, 0.3367, 0.1927], ["V", "1a", 0.4698, 0.8387, 0.3586], ["V", "1a", 0.4777, 0.4964, 0.9323], ["V", "1a", 0.4767, 0.8015, 0.0734], ["V", "1a", 0.5288, 0.8173, 0.5783], ["V", "1a", 0.5015, 0.1669, 0.4222], ["V", "1a", 0.5528, 0.8346, 0.8555], ["V", "1a", 0.7095, 0.1058, 0.7029], ["V", "1a", 0.7329, 0.0529, 0.2027], ["V", "1a", 0.7746, 0.6036, 0.2364], ["V", "1a", 0.9628, 0.3276, 0.5674], ["V", "1a", 0.9692, 0.3531, 0.0677], ["O", "1a", 0.0324, 0.9924, 0.7822], ["O", "1a", 0.0156, 0.4949, 0.4654], ["O", "1a", 0.0179, 0.481, 0.7925], ["O", "1a", 0.036, 0.6626, 0.6263], ["O", "1a", 0.2047, 0.4125, 0.9632], ["O", "1a", 0.2355, 0.2403, 0.8059], ["O", "1a", 0.2409, 0.4151, 0.6286], ["O", "1a", 0.2316, 0.2579, 0.1293], ["O", "1a", 0.2392, 0.2473, 0.4544], ["O", "1a", 0.2643, 0.7482, 0.7869], ["O", "1a", 0.2501, 0.9027, 0.3034], ["O", "1a", 0.2534, 0.4003, 0.2954], ["O", "1a", 0.2487, 0.7451, 0.1275], ["O", "1a", 0.2764, 0.9004, 0.6281], ["O", "1a", 0.2606, 0.9199, 0.9689], ["O", "1a", 0.2998, 0.7522, 0.469], ["O", "1a", 0.4846, 0.4994, 0.8117], ["O", "1a", 0.4845, 0.6792, 0.9602], ["O", "1a", 0.4884, 0.4863, 0.1388], ["O", "1a", 0.5155, 0.6701, 0.6364], ["O", "1a", 0.4904, 0.1546, 0.6388], ["O", "1a", 0.5154, 0.9938, 0.4584], ["O", "1a", 0.5371, 0.986, 0.7977], ["O", "1a", 0.5111, 0.1679, 0.2989], ["O", "1a", 0.5148, 0.9865, 0.1319], ["O", "1a", 0.5261, 0.6771, 0.3008], ["O", "1a", 0.7222, 0.2418, 0.1429], ["O", "1a", 0.7191, 0.7309, 0.1325], ["O", "1a", 0.7277, 0.9313, 0.294], ["O", "1a", 0.7436, 0.9044, 0.9619], ["O", "1a", 0.7282, 0.4048, 0.9648], ["O", "1a", 0.7555, 0.2349, 0.7917], ["O", "1a", 0.7741, 0.7594, 0.7971], ["O", "1a", 0.7665, 0.9125, 0.6418], ["O", "1a", 0.7665, 0.757, 0.477], ["O", "1a", 0.7585, 0.4242, 0.2912], ["O", "1a", 0.759, 0.4101, 0.6206], ["O", "1a", 0.767, 0.2615, 0.4569], ["O", "1a", 0.9592, 0.4963, 0.1311], ["O", "1a", 0.9629, 0.1676, 0.6246], ["O", "1a", 0.9805, 0.1779, 0.2916], ["O", "1a", 0.9798, 0.0035, 0.1252], ["O", "1a", 0.9799, 0.1721, 0.9658], ["O", "1a", 0.9955, 0.6653, 0.295]], "relaxed_in": "r²SCAN+U (U = 1 eV on V)", "starting_structure": "a calculated one from the Materials Project"}, "values": {"mean_charges_e": {"V": 2.31, "O": -0.95}, "charges_of_unlike_sites_e": {"V1": 2.33, "V2": 2.28, "V3": 2.32, "V4": 2.33, "V5": 2.33, "V6": 2.22, "V7": 2.31, "V8": 2.31, "V9": 2.33, "V10": 2.29, "V11": 2.34, "V12": 2.33, "V13": 2.33, "V14": 2.32, "V15": 2.37, "V16": 2.34, "V17": 2.3, "V18": 2.2, "O1": -0.78, "O2": -1.04, "O3": -0.97, "O4": -1.06, "O5": -1.1, "O6": -0.68, "O7": -0.92, "O8": -0.95, "O9": -1.05, "O10": -1.08, "O11": -0.64, "O12": -0.94, "O13": -0.65, "O14": -0.94, "O15": -1.03, "O16": -1.12, "O17": -0.93, "O18": -1.13, "O19": -0.87, "O20": -0.83, "O21": -0.69, "O22": -1.07, "O23": -0.89, "O24": -1.04, "O25": -0.91, "O26": -0.95, "O27": -1.12, "O28": -0.95, "O29": -0.93, "O30": -1.08, "O31": -1.06, "O32": -0.96, "O33": -0.85, "O34": -1.1, "O35": -1.05, "O36": -1.07, "O37": -0.67, "O38": -1.12, "O39": -0.88, "O40": -0.94, "O41": -0.84, "O42": -0.94, "O43": -1.07, "O44": -0.7}, "mean_basin_volumes_Å3": {"V": 6.9, "O": 13.4}}, "ground_state": {"method": "r²SCAN+U", "program": "our DFT code", "energy_above_hull_meV_per_atom": 87, "magnetic_order": "ferromagnetic", "kind_of_order_is_decided_in_this_method": false}, "notes_on_the_results": {"notes": ["The basins leave out 2% of the cell, where the density is under 0.001 electrons per bohr³.", "The remaining notes are on the crystal's structure and ground state.", "The magnetic order is undecided, since the lowest states are too close to rank with confidence."]}, "run_times": {"this_property": ["Our DFT code, r²SCAN+U single point with Bader charges (62 atoms, 60 k-points, spin-polarised): 15 min on 16 vCPUs (Intel Xeon)."]}}